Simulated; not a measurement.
{"subject": "A step of wet etching: the Si–N bond of Si(OH)–NH at a corner of the cage Si₄(NH)₆, whose other corners bear H, attacked in water by OH⁻, with 3 further water molecules", "context": "The cluster is a free molecule that stands for one site of silicon nitride, with no lattice to hold it. The etchant is met in TMAH, KOH and ammonia baths. Clusters and etchants are crossed systematically, so this needn't be a workable etch, and one step's rate isn't a film's etch rate.", "cluster_smiles": "O[Si:1]12N[SiH]3N[SiH](N[SiH](N3)[NH:2]1)N2", "etchant_smiles": "[OH-:3]", "numbered_atoms": "1 is the centre, 2 leaves it, and 3 or an atom like it attacks. Protons on N, O, S and halogens are free to move, so the names are of the starting forms.", "total_charge": -1, "method": {"search": "A learned potential (OrbMol-v2), with a correction for the solvent that we fitted to DFT, searched at random for the complexes, intermediates and saddles, with protons passing directly or by way of the other molecules. It kept only paths on which the named etchant breaks the named bond, though a water may bind the centre too, and which leave the cluster's other bonds whole. So an attack by another of the molecules, on another bond or on a capping group may be faster. Most of that search ran on a quicker network that we taught to copy the potential, which then refined the lowest. All structures are closed shells, so no path by way of radicals, or of the solid's own electrons and holes, was searched.", "structures_and_vibrations": "B3LYP-D4 in PySCF, in a C-PCM continuum of water with SMD's radii (but at least 2 Å for metals), then converged the lowest candidates, followed each saddle downhill to both its ends by relaxations in short steps, and gave the vibrations, by differences of its forces. Its basis is def2-SVP on H to F, and def2-TZVP on heavier atoms without the main groups' f functions, with diffuse functions on N, chalcogens and halogens. Every structure, vibration and energy here is from DFT or beyond. ", "energies": "Final energies are single points by PySCF, in the def2-TZVPD basis with density fitting, in SMD's continuum of water at 25 °C, with SMD18's radii for Br and I and at least 2 Å for each metal. Elements past Kr have def2's scalar-relativistic core potentials, and there is no other relativity, no spin–orbit coupling and no counterpoise correction. The second continuum is C-PCM, with 1.2 times the van der Waals radii (1.32 Å for H, and at least 2.4 Å for metals) and no surface tensions. The values in a vacuum are on the same structures. There most ions with two or more negative charges don't bind their last electrons, which only the basis holds in. CCSD(T) is a composite estimate of its basis limit in a vacuum, with ωB97M-V's solvation energy added: Hartree–Fock in quadruple zeta, MP2's correlation extrapolated from triple and quadruple zeta (both by PySCF), and Psi4's DLPNO-CCSD(T) less its local MP2 in triple zeta, with its normal cut-offs, but for a tight one on pairs and looser ones on triples. The bases are jun-cc-pV(n+d)Z for H, B to F and Al to Cl, cc-pwCVnZ for the d block, and aug-cc-pwCVnZ less its highest diffuse shell for the heavier p block, with core potentials from Cu on. The d block's outer cores and the heavier p block's d shells are correlated, and other cores are frozen. On 14 small reactions of ours, the local approximation was 0.014 eV (0.6% of their mean size) from canonical CCSD(T) on average, and at most 0.04 eV (3%), and bound every complex a little too weakly.", "charges_and_bond_orders": "Charges, Wiberg's bond orders (both in intrinsic atomic orbitals) and frontier levels are ωB97M-V's in SMD. Atoms are numbered by their lines in that point's own structure, and angles are in degrees.", "free_energies": "A free energy adds to each method's energy the zero-point and thermal terms of a rigid rotor and harmonic oscillator, with Grimme's free-rotor entropy for soft modes, at 1 mol/L. Each state is the lowest arrangement that was found for it, with no symmetry number or entropy of conformers, so values are for one bond. Changes of conformer and of hydrogen bonds, the moves of protons away from an intermediate's centre or within the reactants' and products' complexes, and a metal's uptake of water are all taken to be fast.", "barriers_and_rates": "The barrier is the largest rise in free energy along the path, from the separate reactants, their complex, or any intermediate that is reached before that rise's top. B3LYP-D4, with estimated thermal terms, judges which minima off the path are so reached. But where such a minimum seemed deep enough to raise the barrier, and its way in lay within about 30 kJ/mol of that top, ωB97M-V at 25 °C settles it for all methods. Every method's barrier is along the path that is lowest by ωB97M-V, which needn't be its own lowest. Rates are Eyring's, with no tunnelling or recrossing. The continuum is that of pure water at 25 °C at every temperature, which is a rough stand-in for a hot or concentrated bath, and its own entropy is counted in the energy. Bringing molecules together costs a gas's entropy here, so a barrier from the separate reactants probably grows too fast with temperature, by roughly 15 kJ/mol in 100 K, and these rates give no reliable activation energy."}, "known_errors": "These calculations missed their check against measurements, in every method. On 31 measured rates of molecules in water, ωB97M-V's barriers are 13 kJ/mol (17%) off on average, which is over a hundredfold in rate. It orders 49 of 53 clearly different pairs of molecules' rates rightly, but its differences are about as far off as the measured ones are large. Against 19 etch rates of Si, Ge and their compounds, each taken as one site's barrier, it's 27 kJ/mol (30%) off, and orders only 16 of 21 clear pairs rightly, so it doesn't predict selectivities. Its 22 activation energies are 30 kJ/mol (51%) too low on average. No molecule tested an oxidation, fluoride's attack on Si, or any bond of Si or Ge but Si–O, and nothing tested HfO₂, ZrO₂, a low-k film or any III–V compound but AlN. For Si–N bonds, ωB97M-V's barriers are 38 kJ/mol (40%) too low on average against six etch rates of silicon nitride, and they wrongly make it faster than silica in dilute HF. Water's own path also runs in such a bath, so a barrier above water's doesn't mean that this etchant slows the step. In our own tests, three new searches in place of the one, with an earlier and less thorough way of following them up, moved 102 barriers by 4 kJ/mol (6%) on average, 13 of them by over 10, and by at most 26. Converging and vibrating the structures again in a triple-zeta basis on every atom moved 21 smaller cases' barriers by 1.2 kJ/mol (1.4%) on average, and by at most 4. The forces leave out the grid's response. Adding it, on a finer grid, moved 34 structures' free energies by 0.3 kJ/mol on average (0.4% of a typical barrier), and by at most 3.", "separate_reactants": {"about": "The zero of every level is the cluster alone at 1 mol/L, and the etchant together with its waters at 1 mol/L, each in the continuum.", "cluster": {"centre": "Si2", "centre's_charge": 1.79, "centre's_neighbours": [{"atoms": "Si2–N10", "group": "NH(Si), which leaves", "length_ang": 1.742, "bond_order": 0.73, "charge": -1.21, "hydrogen_bonds_accepted": 0}, {"atoms": "Si2–O1", "group": "OH", "length_ang": 1.64, "bond_order": 0.78, "charge": -0.89, "hydrogen_bonds_accepted": 0, "angle_from_the_leaving_atom": 107}, {"atoms": "Si2–N3", "group": "NH(Si)", "length_ang": 1.741, "bond_order": 0.74, "charge": -1.21, "hydrogen_bonds_accepted": 0, "angle_from_the_leaving_atom": 109}, {"atoms": "Si2–N11", "group": "NH(Si)", "length_ang": 1.732, "bond_order": 0.76, "charge": -1.21, "hydrogen_bonds_accepted": 0, "angle_from_the_leaving_atom": 107}], "highest_filled_eV": -9.28, "lowest_empty_eV": 0.709}, "etchant_with_its_waters": {"molecules": "OH⁻ + 3 H₂O", "highest_filled_eV": -9.85}}, "mechanism": "associative: the centre takes a new group, and the bond breaks afterwards", "lowest_path_found": [{"point": "the reactants' complex", "molecules": "Si₄H₉N₆O⁻ + 4 H₂O", "free_energy_at_25_C_kJ_per_mol": {"ωB97M-V": -10.3, "PBE0-D3(BJ)": -13.9, "r²SCAN-D4": -17.4, "LC-ωPBE-D3(BJ)": -7.0, "ωB97M-V in C-PCM": -8.5}, "energy_without_thermal_terms_by_ωB97M-V_kJ_per_mol": -92.6, "centre": "Si2", "centre's_charge": 1.73, "centre's_neighbours": [{"atoms": "Si2–N10", "group": "NH(Si), which leaves", "length_ang": 1.776, "bond_order": 0.66, "charge": -1.18, "hydrogen_bonds_accepted": 1}, {"atoms": "Si2–O1", "group": "O", "length_ang": 1.583, "bond_order": 1.03, "charge": -1.08, "hydrogen_bonds_accepted": 2, "angle_from_the_leaving_atom": 113}, {"atoms": "Si2–N3", "group": "NH(Si)", "length_ang": 1.76, "bond_order": 0.7, "charge": -1.2, "hydrogen_bonds_accepted": 0, "angle_from_the_leaving_atom": 107}, {"atoms": "Si2–N11", "group": "NH(Si)", "length_ang": 1.766, "bond_order": 0.68, "charge": -1.18, "hydrogen_bonds_accepted": 1, "angle_from_the_leaving_atom": 103}]}, {"point": "saddle 1", "what": "Between the two ends of its descents, Si2–O12 forms and H16 moves from O12 to O1.", "unstable_mode_per_cm": "196i", "that_mode_mostly_changes": ["Si2–O12"], "free_energy_at_25_C_kJ_per_mol": {"ωB97M-V": 48.7, "PBE0-D3(BJ)": 49.6, "r²SCAN-D4": 46.2, "LC-ωPBE-D3(BJ)": 51.3, "ωB97M-V in C-PCM": 55.2}, "energy_without_thermal_terms_by_ωB97M-V_kJ_per_mol": -31.4, "centre": "Si2", "centre's_charge": 1.74, "centre's_neighbours": [{"atoms": "Si2–N10", "group": "NH(Si), which leaves", "length_ang": 1.761, "bond_order": 0.7, "charge": -1.17, "hydrogen_bonds_accepted": 1}, {"atoms": "Si2–O1", "group": "OH", "length_ang": 1.653, "bond_order": 0.77, "charge": -0.91, "hydrogen_bonds_accepted": 0, "angle_from_the_leaving_atom": 121}, {"atoms": "Si2–N3", "group": "NH(Si)", "length_ang": 1.749, "bond_order": 0.73, "charge": -1.19, "hydrogen_bonds_accepted": 0, "angle_from_the_leaving_atom": 112}, {"atoms": "Si2–N11", "group": "NH(Si)", "length_ang": 1.788, "bond_order": 0.67, "charge": -1.16, "hydrogen_bonds_accepted": 1, "angle_from_the_leaving_atom": 101}, {"atoms": "Si2–O12", "group": "OH", "length_ang": 2.431, "bond_order": 0.2, "charge": -1.02, "hydrogen_bonds_accepted": 1, "angle_from_the_leaving_atom": 83}]}, {"point": "intermediate 1", "what": "an adduct", "molecules": "Si₄H₁₁N₆O₂⁻ + 3 H₂O", "free_energy_at_25_C_kJ_per_mol": {"ωB97M-V": 21.4, "PBE0-D3(BJ)": 22.2, "r²SCAN-D4": 17.6, "LC-ωPBE-D3(BJ)": 23.0, "ωB97M-V in C-PCM": 25.1}, "energy_without_thermal_terms_by_ωB97M-V_kJ_per_mol": -64.9, "centre": "Si2", "centre's_charge": 1.72, "centre's_neighbours": [{"atoms": "Si2–N10", "group": "NH(Si), which leaves", "length_ang": 1.793, "bond_order": 0.66, "charge": -1.17, "hydrogen_bonds_accepted": 1}, {"atoms": "Si2–O1", "group": "OH", "length_ang": 1.703, "bond_order": 0.7, "charge": -0.91, "hydrogen_bonds_accepted": 0, "angle_from_the_leaving_atom": 125}, {"atoms": "Si2–N3", "group": "NH(Si)", "length_ang": 1.787, "bond_order": 0.69, "charge": -1.19, "hydrogen_bonds_accepted": 0, "angle_from_the_leaving_atom": 114}, {"atoms": "Si2–N11", "group": "NH(Si)", "length_ang": 1.918, "bond_order": 0.54, "charge": -1.16, "hydrogen_bonds_accepted": 1, "angle_from_the_leaving_atom": 93}, {"atoms": "Si2–O12", "group": "OH", "length_ang": 1.809, "bond_order": 0.53, "charge": -0.93, "hydrogen_bonds_accepted": 1, "angle_from_the_leaving_atom": 88}]}, {"point": "saddle 2", "what": "Between the two ends of its descents, Si2–N10 breaks, H16 moves from O1 to O13 and H28 moves from O13 to N10.", "unstable_mode_per_cm": "1069i", "that_mode_mostly_changes": ["N10–H28", "O13–H28"], "free_energy_at_25_C_kJ_per_mol": {"ωB97M-V": 34.8, "PBE0-D3(BJ)": 30.8, "r²SCAN-D4": 22.5, "LC-ωPBE-D3(BJ)": 33.3, "ωB97M-V in C-PCM": 36.2}, "energy_without_thermal_terms_by_ωB97M-V_kJ_per_mol": -43.0, "centre": "Si2", "centre's_charge": 1.73, "centre's_neighbours": [{"atoms": "Si2–N10", "group": "NH(Si), which leaves", "length_ang": 2.013, "bond_order": 0.45, "charge": -1.08, "hydrogen_bonds_accepted": 1}, {"atoms": "Si2–O1", "group": "OH", "length_ang": 1.689, "bond_order": 0.72, "charge": -0.92, "hydrogen_bonds_accepted": 0, "angle_from_the_leaving_atom": 87}, {"atoms": "Si2–N3", "group": "NH(Si)", "length_ang": 1.775, "bond_order": 0.71, "charge": -1.19, "hydrogen_bonds_accepted": 0, "angle_from_the_leaving_atom": 89}, {"atoms": "Si2–N11", "group": "NH(Si)", "length_ang": 1.788, "bond_order": 0.66, "charge": -1.18, "hydrogen_bonds_accepted": 1, "angle_from_the_leaving_atom": 92}, {"atoms": "Si2–O12", "group": "OH", "length_ang": 1.783, "bond_order": 0.55, "charge": -0.92, "hydrogen_bonds_accepted": 1, "angle_from_the_leaving_atom": 174}], "other_changing_bonds": [{"atoms": "N10–H28", "length_ang": 1.304, "bond_order": 0.42}, {"atoms": "O13–H16", "length_ang": 1.958, "bond_order": 0.06}, {"atoms": "O13–H28", "length_ang": 1.212, "bond_order": 0.43}]}, {"point": "the products' complex", "molecules": "Si₄H₁₁N₆O₂⁻ + 3 H₂O", "free_energy_at_25_C_kJ_per_mol": {"ωB97M-V": -101.1, "PBE0-D3(BJ)": -97.5, "r²SCAN-D4": -109.6, "LC-ωPBE-D3(BJ)": -96.5, "ωB97M-V in C-PCM": -96.9}, "energy_without_thermal_terms_by_ωB97M-V_kJ_per_mol": -166.7, "centre": "Si2", "centre's_charge": 1.79, "centre's_neighbours": [{"atoms": "Si2–N10", "group": "NH₂(Si), which leaves", "length_ang": 5.446, "bond_order": 0, "charge": -1.04, "hydrogen_bonds_accepted": 0}, {"atoms": "Si2–O1", "group": "O", "length_ang": 1.601, "bond_order": 0.91, "charge": -1.06, "hydrogen_bonds_accepted": 3}, {"atoms": "Si2–N3", "group": "NH(Si)", "length_ang": 1.743, "bond_order": 0.73, "charge": -1.21, "hydrogen_bonds_accepted": 0}, {"atoms": "Si2–N11", "group": "NH(Si)", "length_ang": 1.743, "bond_order": 0.73, "charge": -1.21, "hydrogen_bonds_accepted": 0}, {"atoms": "Si2–O14", "group": "OH", "length_ang": 1.674, "bond_order": 0.7, "charge": -0.92, "hydrogen_bonds_accepted": 0}]}], "barrier": {"at_25_C_kJ_per_mol": {"ωB97M-V": 59.0, "PBE0-D3(BJ)": 63.5, "r²SCAN-D4": 63.6, "LC-ωPBE-D3(BJ)": 58.3, "ωB97M-V in C-PCM": 63.7}, "range_over_the_methods_kJ_per_mol": 5.4, "that_range_as_percent_of_ωB97M-V's_barrier": 9, "by_ωB97M-V_it_runs": "from the reactants' complex to saddle 1", "its_parts_by_ωB97M-V_kJ_per_mol": {"energy_in_a_vacuum": 51.4, "the_continuum": 9.8, "zero_point_energy": -3.4, "thermal_enthalpy": -1.2, "minus_T_times_entropy": 2.5}, "the_same_rise_by_the_structures'_B3LYP-D4_kJ_per_mol": 70.0}, "rates": [{"celsius": 25, "barrier_by_ωB97M-V_kJ_per_mol": 59.0, "log10_of_the_rate_per_second_with_1_mol_per_L_of_etchant": {"ωB97M-V": 2.5, "PBE0-D3(BJ)": 1.7, "r²SCAN-D4": 1.6, "LC-ωPBE-D3(BJ)": 2.6, "ωB97M-V in C-PCM": 1.6}, "log10_of_the_dilute_rate_constant_from_the_separate_reactants_by_ωB97M-V_L_per_mol_s": 4.3}, {"celsius": 80, "barrier_by_ωB97M-V_kJ_per_mol": 60.5, "log10_of_the_rate_per_second_with_1_mol_per_L_of_etchant": {"ωB97M-V": 3.9, "PBE0-D3(BJ)": 3.4, "r²SCAN-D4": 3.4, "LC-ωPBE-D3(BJ)": 3.5, "ωB97M-V in C-PCM": 3.0}}], "net_reaction": {"about": "That bond's reaction with the neutral reagent, between separate molecules in the continuum with no explicit water, each at 1 mol/L but for water, which is pure. Against eight measured equilibria, ωB97M-V's net reactions are 28 kJ/mol (109%) too favourable for the four in which HF replaces a borate's OH, and 6 (47%) off on average for the rest.", "smiles": "O + O[Si]12N[SiH]3N[SiH](N[SiH](N3)N1)N2 >> N[SiH]1N[SiH]2N[SiH](N1)N[Si](O)(O)N2", "free_energy_at_25_C_kJ_per_mol": {"ωB97M-V": -84.5, "PBE0-D3(BJ)": -87.7, "r²SCAN-D4": -95.3, "LC-ωPBE-D3(BJ)": -83.0, "CCSD(T)": -85.6, "ωB97M-V in C-PCM": -86.7}, "energy_without_thermal_terms_by_ωB97M-V_kJ_per_mol": -116.7}, "other_saddles_or_held_points": {"about": "These are the structures' own B3LYP-D4 energies, with no thermal terms, above the reactants' complex. None is on the paths above.", "list": [{"between": ["the reactants' complex", "the products' complex"], "is_a_saddle": true, "energy_kJ_per_mol": 89.9, "changing_bonds_ang": ["Si–N 1.95", "Si–O 2.70"]}]}, "starts_in_the_search": 10228, "series": ["SiR with three bridges to the cage Si₄(NH)₆, in which what changes is the group R on the centre", "Si(OH)–NH at a corner of the cage Si₄(NH)₆, whose other corners bear H with each etchant"], "structures_ang": {"the separate cluster": ["O -0.471 0.490 3.130", "Si -0.178 0.280 1.530", "N -0.649 1.654 0.571", "Si -0.497 1.411 -1.148", "N 1.178 1.017 -1.428", "Si 1.766 -0.372 -0.566", "N 0.740 -1.706 -1.033", "Si -0.952 -1.467 -0.688", "N -1.400 -0.021 -1.558", "N -1.098 -1.107 1.015", "N 1.479 -0.026 1.129", "H -0.123 1.284 3.564", "H -1.540 2.064 0.862", "H -0.935 2.589 -1.921", "H 1.811 1.819 -1.364", "H 3.190 -0.665 -0.810", "H 1.114 -2.621 -0.771", "H -1.772 -2.630 -1.077", "H -1.519 -0.163 -2.565", "H -2.061 -1.134 1.363", "H 1.919 -0.696 1.766"], "the reactants' complex": ["O -1.891 0.516 -1.286", "Si -0.693 0.719 -0.272", "N -0.537 2.358 0.349", "Si 0.711 2.642 1.513", "N 2.209 2.208 0.718", "Si 2.268 0.561 0.164", "N 1.947 -0.481 1.521", "Si 0.447 -0.158 2.352", "N 0.457 1.515 2.835", "N -0.795 -0.350 1.143", "N 0.914 0.374 -0.919", "O -0.854 -2.975 0.058", "O 0.585 -2.138 -2.212", "O -1.460 -0.759 -3.553", "O -3.332 -1.732 -0.821", "H -2.611 -2.330 -0.538", "H -1.429 2.796 0.589", "H 0.754 4.026 2.022", "H 3.043 2.522 1.220", "H 3.553 0.237 -0.486", "H 2.133 -1.473 1.349", "H 0.251 -1.064 3.501", "H 1.008 1.711 3.675", "H -0.785 -2.093 0.507", "H 1.050 0.893 -1.792", "H -0.353 -2.831 -0.776", "H -0.125 -1.801 -2.806", "H 0.819 -1.320 -1.702", "H -1.076 -0.135 -4.186", "H -1.616 -0.224 -2.712", "H -1.743 -0.334 1.533", "H -2.849 -0.877 -0.988"], "saddle 1": ["O -1.312 -2.137 -1.131", "Si -0.805 -0.717 -0.454", "N -2.008 0.465 0.009", "Si -1.466 1.732 1.054", "N -0.962 0.976 2.542", "Si 0.299 -0.202 2.329", "N 1.655 0.591 1.578", "Si 1.288 1.323 0.044", "N -0.042 2.436 0.280", "N 0.692 0.045 -0.986", "N -0.307 -1.330 1.150", "O -1.576 -0.061 -2.663", "O 1.586 -3.378 0.906", "O 2.744 -1.918 -1.202", "O -1.128 2.545 -2.511", "H -1.690 -1.885 -1.998", "H -2.524 0.822 -0.796", "H -2.476 2.781 1.286", "H -0.826 1.629 3.318", "H 0.681 -0.852 3.597", "H 2.530 0.063 1.600", "H 2.458 1.997 -0.550", "H 0.239 3.343 0.664", "H 0.576 0.364 -1.951", "H -1.077 -1.888 1.535", "H -0.992 -0.362 -3.375", "H 0.895 -2.659 0.980", "H 1.097 -4.163 0.615", "H 2.452 -2.539 -0.500", "H 2.050 -1.212 -1.160", "H -0.745 2.640 -1.614", "H -1.307 1.552 -2.594"], "intermediate 1": ["O -2.347 -1.540 0.214", "Si -0.910 -0.712 0.596", "N 0.502 -1.570 1.278", "Si 2.076 -0.962 0.935", "N 2.423 -1.238 -0.751", "Si 1.242 -0.468 -1.775", "N 1.322 1.250 -1.491", "Si 0.917 1.661 0.149", "N 2.018 0.789 1.201", "N -0.680 1.062 0.470", "N -0.291 -1.008 -1.195", "O -1.619 -0.434 2.237", "O -2.120 -0.201 -3.078", "O 0.406 0.786 3.681", "O -2.404 2.107 -1.514", "H -2.385 -1.848 -0.702", "H 0.393 -1.723 2.281", "H 3.123 -1.540 1.802", "H 3.401 -1.084 -1.007", "H 1.484 -0.768 -3.204", "H 0.865 1.828 -2.200", "H 1.001 3.117 0.390", "H 2.945 1.221 1.264", "H -1.080 1.510 1.297", "H -0.334 -2.024 -1.331", "H -2.077 -1.210 2.588", "H -1.460 -0.508 -2.372", "H -2.869 -0.811 -3.005", "H 1.044 0.858 2.935", "H -0.368 0.332 3.266", "H -1.796 1.765 -0.806", "H -2.423 1.363 -2.154"], "saddle 2": ["O -1.235 -2.338 -0.736", "Si -0.626 -1.124 0.269", "N -1.518 -0.079 1.393", "Si -0.973 1.535 1.681", "N 0.778 1.466 1.848", "Si 1.664 0.852 0.467", "N 1.194 1.832 -0.887", "Si -0.520 1.853 -1.144", "N -1.245 2.533 0.283", "N -1.027 0.177 -1.214", "N 1.123 -0.769 0.178", "O -0.451 -2.327 1.573", "O -0.560 -1.184 -3.268", "O 2.018 -1.430 -2.462", "O 0.948 -0.965 3.565", "H -1.247 -2.112 -1.686", "H -1.718 -0.570 2.266", "H -1.596 2.104 2.893", "H 1.175 2.335 2.217", "H 3.120 0.898 0.705", "H 1.750 1.703 -1.735", "H -0.893 2.607 -2.359", "H -2.200 2.877 0.157", "H -2.054 0.170 -1.232", "H 1.633 -1.436 0.761", "H -0.163 -3.193 1.255", "H -0.986 -0.780 -4.037", "H -0.746 -0.442 -2.328", "H 1.147 -1.350 -2.925", "H 1.771 -1.209 -1.529", "H 0.477 -1.542 2.916", "H 0.962 -0.091 3.116"], "the products' complex": ["O -0.919 0.923 1.797", "Si -1.467 1.172 0.313", "N -0.295 1.897 -0.753", "Si 0.673 1.090 -1.933", "N -0.373 -0.042 -2.730", "Si -1.087 -1.199 -1.651", "N 0.269 -2.060 -0.980", "Si 1.948 -1.620 -1.085", "N 1.936 0.103 -1.252", "N 2.904 -2.075 0.259", "N -1.982 -0.287 -0.489", "O -2.012 2.065 3.891", "O 1.782 1.039 1.719", "O -2.774 2.206 0.472", "O -0.321 -1.705 2.039", "H -1.614 1.638 3.067", "H 0.100 2.764 -0.381", "H 1.272 2.093 -2.839", "H -1.073 0.424 -3.313", "H -1.993 -2.158 -2.317", "H 0.109 -3.056 -0.814", "H 2.602 -2.310 -2.228", "H 2.864 0.531 -1.232", "H 3.405 -2.962 0.249", "H -2.660 -0.822 0.058", "H 2.649 -1.806 1.208", "H 1.922 0.751 0.798", "H 0.788 1.029 1.802", "H -3.207 2.458 -0.356", "H -2.784 2.550 3.566", "H -0.566 -0.739 2.010", "H -0.096 -1.895 1.108"]}, "run_times": ["search by a learned potential (OrbMol-v2) plus a model of solvation (32 atoms): 928 s on 32 vCPUs (AMD EPYC).", "convergence of saddles, with the descents to their ends, by B3LYP-D4 in C-PCM water, in PySCF, 3 runs (32 atoms): 909 to 1,440 s each on 16 vCPUs (AMD EPYC, Intel Xeon).", "relaxation of the lowest candidates by B3LYP-D4 in C-PCM water, in PySCF, 3 runs (32 atoms): 568 to 750 s each on 16 vCPUs (AMD EPYC, Intel Xeon).", "vibrations by B3LYP-D4 in C-PCM water, in PySCF, 5 runs (32 atoms): 955 to 1,336 s each on 32 vCPUs (AMD EPYC, Intel Xeon).", "search by a learned potential (OrbMol-v2) plus a model of solvation, 3 runs (11 to 24 atoms): 135 to 306 s each on 16 vCPUs (AMD EPYC).", "relaxation of the lowest candidates by B3LYP-D4 in C-PCM water, in PySCF, 2 runs (21 to 24 atoms): 294 to 392 s each on 8 vCPUs (AMD EPYC, Intel Xeon).", "vibrations by B3LYP-D4 in C-PCM water, in PySCF, 2 runs (21 to 24 atoms): 595 to 864 s each on 16 vCPUs (AMD EPYC, Intel Xeon).", "relaxation of the lowest candidates by B3LYP-D4 in C-PCM water, in PySCF, 2 runs (3 to 11 atoms): 17 to 108 s each on 4 vCPUs (AMD EPYC).", "vibrations by B3LYP-D4 in C-PCM water, in PySCF, 2 runs (3 to 11 atoms): 7 to 101 s each on 4 vCPUs (AMD EPYC).", "search by a learned potential (OrbMol-v2) plus a model of solvation (3 atoms): 10 s on 4 vCPUs (AMD EPYC).", "def2-TZVPD single points in PySCF, in four functionals in SMD water, and in ωB97M-V also in C-PCM and a vacuum, 5 runs (32 atoms): 955 to 1,577 s each on 8 vCPUs (AMD EPYC, Intel Xeon).", "def2-TZVPD single points in PySCF, in four functionals in SMD water, and in ωB97M-V also in C-PCM and a vacuum, 4 runs (3 to 24 atoms): 18 to 1,013 s each on 4 vCPUs (AMD EPYC)."]}